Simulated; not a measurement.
{"formula": "GdCu2O4", "space_group": "I4_1/a", "property": "refractive index and optical absorption", "method": {"name": "r²SCAN by independent particles, moved to HSE06's gap, without excitons, local fields, phonons or spin–orbit coupling", "program": "dft", "known_error": "We have no test on magnets, and in our tests on 54 other crystals with direct gaps over 1.2 eV, it missed the refractive index measured below the gap by 3% on average."}, "notes": ["HSE06 can hold up moments and open a false gap in a compound of more than divalent copper that is really a metal.", "The onsets share the error of HSE06's gap. In our tests on 44 magnetic insulators of 3d metals, HSE06 missed the measured gap, mostly an edge of absorption, by 0.7 eV on average, and was usually too wide.", "Coordinates of k are in the reciprocal axes of the conventional cell.", "The remaining notes are on the crystal's structure and ground state.", "r²SCAN can choose the wrong magnetic order, or give one to a crystal that really has none."], "caution": "Some of these results are doubtful; see the notes after them.", "values": {"refractive_index_at_long_wavelengths": 2.61, "electronic_permittivity": 6.83, "refractive_index_at_589_nm": 3.6, "refractive_index_at_589_nm_by_polarisation": {"across c": 3.33, "along c": 4.1}, "birefringence_at_long_wavelengths": 0.614, "birefringence_at_589_nm": 1.019, "abbe_number": null, "onset_of_direct_absorption_at_1_per_μm_eV": 1.9, "onset_above_band_gap_eV": 0.05, "onset_of_direct_absorption_at_10_per_μm_eV": 1.94, "direct_absorption_at_589_nm_per_μm": 15, "efficiency_of_an_ideal_solar_cell_0.5_μm_thick_by_direct_absorption_percent": 21.4}, "structure": {"origin_choice": 2, "cell": {"a": 5.692, "c": 9.613}, "sites": [["Gd", "4a", 0, 0.25, 0.125], ["Cu", "8d", 0, 0, 0.5], ["O", "16f", 0.145, 0.0365, 0.3238]], "relaxed_in": "r²SCAN", "starting_structure": "a calculated one from the Alexandria database"}, "ground_state": {"method": "r²SCAN", "program": "dft", "energy_above_hull_meV_per_atom": 0, "magnetic_order": "antiferromagnetic", "kind_of_order_is_decided_in_this_method": false}, "notes_on_the_results": {"notes": ["Every transition is moved up by 1.42 eV, which makes the least direct gap 1.90 eV, as in HSE06. The band gap in HSE06 is 1.85 eV, and without phonons nothing is absorbed between the two.", "The transition across r²SCAN's least direct gap, at the zone-boundary point k = (0, 0, 1), is weak: its Kane energy 2|p|²/m is 0.19 eV, as a mean over polarisations (0.07 across c and 0.41 along c). No transition at that point up to 3.0 eV higher has a mean Kane energy of 1 eV. But absorption is strong just above that gap, so the transition across the least direct gap doesn't describe the edge.", "Some polarisation reaches 1 per μm at 1.90 eV, and at 2.02 eV all of them do, a spread of 0.12 eV.", "Up to 9 eV, the mean ε₂, smoothed, has peaks of 8.9 at 2.2 eV, 7.3 at 4.2 eV and 3.0 at 6.5 eV.", "Light of 589 nm lies above the direct gap, so the index there is the real part of a complex one, which we haven't tested and which can change fast with the wavelength. The mean index doesn't rise from 656 nm to 486, where it is 3.58 and 1.81, so it has no Abbe number.", "Sunlight (AM1.5G) offers 18.2 mA/cm² above the band gap of 1.85 eV, of which a film 500 nm thick on a mirror, with no reflection at its front, absorbs 15.0. With only the radiative loss of a perfect absorber with that gap, a film's efficiency would be 21.4%. That is as uncertain as the absorption near the edge.", "The shift exceeds the gap that it corrects, so the strength of the absorption near the edge is uncertain. Where that absorption is strong, the index is uncertain too, even at long wavelengths. In a magnet one shift for all transitions is crude, and those within an ion's own shell, which colour many such crystals, are missing. Its magnetic order, with its orbitals, has less symmetry than the given structure, and so adds to any difference between polarisations. Domains, or warmth, would average that part out. r²SCAN misplaces the f levels of Gd, so the transitions from or to them are unreliable.", "The order of its spins splits polarisations that the given structure makes alike, so the spread of the onsets is unsure, and the birefringence may owe something to that order.", "The remaining notes are on the crystal's structure and ground state.", "The magnetic order is undecided, since the runs disagree on how the lowest states rank.", "In its magnetic order, a distortion strains the crystal by up to 1.7% and shifts atoms by up to 0.05 Å, which is averaged out in the structure that is given.", "Without a U, the gap in r²SCAN of a compound with moments on an open d shell can be several times too narrow."]}, "run_times": {"this_property": ["HSE06 single point with band energies (14 atoms, 48 k-points, bands at 6 k-points, spin-polarised): 89 s on 16 vCPUs (AMD EPYC).", "r²SCAN single point with independent-particle optics, 2 runs (14 atoms, 245 k-points, spin-polarised): 2.4 min (1 k-point for the optics, 41 empty bands) and 29 min (61 empty bands) on 16 vCPUs (AMD EPYC).", "Together these used 8.7 vCPU-hours."]}}